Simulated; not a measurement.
{"formula": "Cu2HfTeSeS", "space_group": "C2/m", "property": "spin–orbit splittings at the band edges", "method": {"name": "r²SCAN with spin–orbit coupling", "program": "dft", "known_error": "In our tests on 11 semiconductors with no atom heavier than tellurium, r²SCAN's split-off energies were typically 5% under the measured ones (in Carrier and Wei, arXiv:cond-mat/0403409), while its gaps are usually too narrow, and its spin splittings have had only one test against measurement (Sakano et al., arXiv:1205.3005)."}, "notes": ["The bands, and so the gap, were made self-consistent with spin–orbit coupling, with no atom moved.", "The crystal has an inversion, which with time reversal keeps every level twofold, so no band's spins are split.", "Coordinates of k are in the reciprocal axes of the conventional cell.", "The remaining notes are on the crystal's structure and ground state.", "r²SCAN puts Cu's and Ag's filled d levels too high, so such a compound's gap is typically 0.6 to 1.1 eV too narrow, and can close."], "structure": {"cell": {"a": 19.816, "b": 3.913, "c": 7.259, "beta": 102.79}, "sites": [["Cu", "4i", 0.0496, 0, 0.1552], ["Cu", "4i", 0.2893, 0, 0.5784], ["Hf", "4i", 0.3597, 0, 0.9642], ["Te", "4i", 0.252, 0, 0.2174], ["Se", "4i", 0.0745, 0, 0.8303], ["S", "4i", 0.4078, 0, 0.6891]], "relaxed_in": "r²SCAN", "starting_structure": "a calculated one from the Open Quantum Materials Database"}, "values": {"r²SCAN_gap_without_the_coupling_eV": 0.37, "r²SCAN_gap_with_the_coupling_eV": 0.33, "valence_top_at": "Γ", "conduction_bottom_at": "zone-boundary point k = (0, 0, 0.5)", "valence_spin_splitting_meV": 0, "valence_spin_splitting_coefficient_α_eV_Å": 0, "conduction_spin_splitting_meV": 0, "conduction_spin_splitting_coefficient_α_eV_Å": 0}, "ground_state": {"method": "r²SCAN", "program": "dft", "energy_above_hull_meV_per_atom": 70, "magnetic_order": "none"}, "notes_on_the_results": {"notes": ["Without the coupling, neither edge is a threefold level that lies clear of the other bands, so no split-off energy is given."]}, "run_times": {"this_property": ["r²SCAN+SOC single point with band energies (12 atoms, 60 k-points, with a search for the band edges over many further k-points): 18 s on 16 vCPUs (AMD EPYC)."]}}